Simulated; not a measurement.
{"material": "Fm-3m CaF₂(110) on Fm-3m TiN(100)", "what": "A dielectric film's permittivity, and the inverse capacitance of its ideal interface, calculated in r²SCAN+rVV10", "check_against_measurements": "The interface capacitance from this method failed its check against measurements, so it is only an ideal, abrupt interface's and shouldn't be taken for a real device's. On six measured capacitors it did worse than guessing, being about 60 m²/F too low for two of amorphous Al₂O₃, for which sapphire stood in, and from 7 too low to 9 too high for the others. The permittivities were far better than guessing, but also missed the bars that were set beforehand: the static one through a few crystals with soft modes, and the electronic one narrowly.", "cell": {"method": "Both lattices are from r²SCAN+rVV10 in VASP, and the electrode is strained to fit the film. This is the pair's smallest fit, whose faces needn't be those that would grow. The learned potential PET-MAD, with D3's dispersion, relaxed 32 placings and chose the endings and how the two lie. r²SCAN+rVV10 in our DFT code then relaxed the stack to 0.01 eV/Å, within any symmetry that it nearly had, and with the electrode's last 3 Å held where that potential left it. The DFT runs have no spin. It wasn't searched for unstable modes, and nothing tests whether the two would react.", "film": {"bulk_lattice_lengths_A": [5.427, 5.427, 5.427], "atoms": 132, "thickness_between_outer_atoms_A": 19.6, "plane_at_the_interface_before_relaxing": "4 Ca and 8 F"}, "electrode": {"bulk_lattice_lengths_A": [4.233, 4.233, 4.233], "atoms": 90, "thickness_between_outer_atoms_A": 8.6, "plane_at_the_interface_before_relaxing": "9 Ti and 9 N", "strain_in_the_plane": "+4.7% and −1.3%"}, "shortest_distance_across": "2.17 Å, from the electrode's Ti to the film's F"}, "definitions": "The permittivity is along the film's normal. For a film of thickness t, 1/C per area is t/(ε ε₀) plus this one interface's inverse capacitance, and a capacitor's other interface adds its own. t counts from where the film would begin if all its atoms had the density of its middle, and each Å by which that plane is moved into the film adds 11.29/ε m²/F. A negative value only means that the film acts thinner than t. The added oxide thickness is the same quantity in Å of SiO₂. The electrode's imperfect screening is included. A small part of that, the Fermi level's rise within its bands, was worked out from its levels outside the program. Here t counts from 1.42 Å above the electrode's highest atom. Our DFT code's own output counts t from the input's dielectric_boundary, midway between the two sides, and lacks that small part, so it prints another value.", "with_relaxed_ions": {"method": "r²SCAN+rVV10, on 4×2 k-points with 0.15 eV of Gaussian smearing. A charged sheet over the film draws in 3×10¹² electrons per cm², and the values come from a straight line through the potential's change in the film. The ions relax in its field, at 0 K, with the film free along its normal and in shear but clamped in its plane. Constant forces cancel those that the first relaxation left.", "program": "Our DFT code (PAW, 500 eV)", "known_error": "The permittivity was a median of 4% from measurements at room temperature, on 39 crystals, but four of the five measured above 30 came out 18 to 110% too high. The inverse capacitance failed its check, and in trials on about 40 stacks a thicker film, a tighter relaxation or an electrode's finer k-mesh moved it by up to 0.8 m²/F, but for one that then fell into another structure.", "errors_from_the_lines_bend_and_any_leak_alone": {"permittivity": 0.07, "inverse_capacitance_m2_per_F": 0.2}, "static_permittivity": 6.95, "inverse_interface_capacitance_m2_per_F": -1.1, "added_oxide_thickness_A": -0.4}, "with_frozen_ions": {"method": "r²SCAN+rVV10, on 4×2 k-points with 0.15 eV of Gaussian smearing. A charged sheet over the film draws in 3×10¹² electrons per cm², and the values come from a straight line through the potential's change in the film. The ions are frozen.", "program": "Our DFT code (PAW, 500 eV)", "known_error": "The permittivity was 5% too high on average, against 36 measured crystals. This inverse capacitance wasn't compared with measurements. A k-mesh twice as fine moved it by up to 0.3 m²/F on ten electrodes. VASP repeated it within 0.5 on five of the six stacks that had a value in both codes.", "errors_from_the_lines_bend_and_any_leak_alone": {"permittivity": 0.0005, "inverse_capacitance_m2_per_F": 0.01}, "electronic_permittivity": 2.21, "inverse_interface_capacitance_m2_per_F": 3.6, "added_oxide_thickness_A": 1.2}, "bulk_crystal": {"method": "The dielectric response of the film's bulk crystal in r²SCAN+rVV10, along the film's normal, at 0 K and in a fixed cell", "program": "our DFT code", "known_error": "Against measurements, the electronic value was 5% too high on average (41 crystals). The static one was a median of 5% off (43), but up to 60% too high where a mode is soft, and over three times too high in rutile.", "pressure_at_this_lattice_GPa": -0.5, "static_permittivity": 7.05, "electronic_permittivity": 2.2}, "structure": {"about": "As relaxed above. The first 132 atoms are the film's.", "cell_in_the_plane_A": [[3.837, 5.427], [-11.512, 5.427]], "symbols": "Ca F F Ca F F Ca F F Ca F F Ca F F Ca F F Ca F F Ca F F Ca F F Ca F F Ca F F Ca F F Ca F F Ca F F Ca F F Ca F F Ca F F Ca F F Ca F F Ca F F Ca F F Ca F F Ca F F Ca F F Ca F F Ca F F Ca F F Ca F F Ca F F Ca F F Ca F F Ca F F Ca F F Ca F F Ca F F Ca F F Ca F F Ca F F Ca F F Ca F F Ca F F Ca F F Ca F F Ca F F Ti N Ti N Ti N Ti N Ti N Ti N Ti N Ti N Ti N Ti N Ti N Ti N Ti N Ti N Ti N Ti N Ti N Ti N Ti N Ti N Ti N Ti N Ti N Ti N Ti N Ti N Ti N Ti N Ti N Ti N Ti N Ti N Ti N Ti N Ti N Ti N Ti N Ti N Ti N Ti N Ti N Ti N Ti N Ti N Ti N", "positions_A": "-7.86 5.22 35.93; -5.95 6.51 36.09; -5.95 9.35 36.09; -5.95 7.93 34.25; -7.86 9.28 34.15; -7.86 6.58 34.15; -7.86 5.22 32.23; -5.94 6.57 32.27; -5.95 9.29 32.27; -5.95 7.93 30.36; -7.87 9.29 30.34; -7.86 6.58 30.34; -7.86 5.22 28.43; -5.94 6.57 28.44; -5.95 9.29 28.44; -5.94 7.93 26.53; -7.87 9.29 26.52; -7.87 6.58 26.53; -7.86 5.22 24.62; -5.94 6.57 24.62; -5.94 9.30 24.63; -5.94 7.93 22.70; -7.83 9.31 22.72; -7.84 6.58 22.73; -7.85 5.21 20.82; -5.95 6.59 20.78; -5.91 9.29 20.80; -5.93 7.94 18.76; -7.68 9.37 18.89; -7.80 6.59 18.89; -7.90 5.29 17.02; -6.03 6.56 16.74; -5.92 9.48 16.71; -4.03 5.22 35.93; -2.11 6.51 36.09; -5.95 3.93 36.09; -5.94 2.50 34.25; -7.86 3.85 34.15; -4.03 6.58 34.15; -4.03 5.22 32.23; -2.11 6.57 32.27; -5.94 3.86 32.27; -2.11 7.93 30.36; -7.86 3.86 30.34; -4.03 6.58 30.34; -4.03 5.22 28.43; -2.11 6.57 28.43; -5.94 3.86 28.43; -2.11 7.93 26.52; -7.86 3.86 26.53; -4.02 6.57 26.52; -4.04 5.21 24.61; -2.11 6.57 24.60; -5.95 3.85 24.61; -2.14 7.91 22.67; -7.87 3.86 22.73; -4.04 6.55 22.69; -4.10 5.17 20.79; -2.18 6.56 20.73; -6.03 3.83 20.77; -2.29 7.79 18.71; -7.92 3.85 18.84; -4.17 6.46 18.84; -4.27 4.98 17.05; -2.85 6.49 16.51; -6.23 3.74 16.77; -11.70 5.22 35.93; -9.78 6.51 36.09; 1.73 3.93 36.09; -9.78 7.93 34.25; -0.19 3.85 34.15; -0.19 1.15 34.15; -11.70 5.22 32.23; -9.78 6.57 32.27; 1.73 3.86 32.27; -9.78 7.93 30.36; -0.19 3.86 30.34; -0.19 1.15 30.34; -0.19 -0.21 28.43; -9.79 6.58 28.43; 1.73 3.86 28.43; -9.78 7.94 26.52; -0.19 3.86 26.51; -0.19 1.15 26.52; -7.86 10.65 24.61; -9.78 6.58 24.61; 1.73 3.88 24.61; -9.76 7.96 22.70; -0.19 3.87 22.67; -0.18 1.18 22.69; -11.63 5.26 20.82; -9.70 6.61 20.81; 1.82 3.91 20.81; -9.62 8.03 18.87; -0.05 3.83 18.97; -0.03 1.24 18.96; -0.03 0.03 17.09; -9.60 6.81 16.88; 1.99 4.07 17.09; -0.19 5.22 35.93; -2.11 1.08 36.09; -2.11 3.93 36.09; -2.11 2.50 34.25; -4.03 3.85 34.15; -0.19 6.58 34.15; -0.19 5.22 32.23; -2.11 1.15 32.27; -2.11 3.86 32.27; -2.11 2.50 30.36; -4.03 3.86 30.34; -0.19 6.58 30.34; -0.19 5.22 28.42; -2.11 1.15 28.43; -2.11 3.86 28.43; -2.11 2.50 26.52; -4.02 3.86 26.52; -0.19 6.57 26.51; -0.19 5.22 24.60; -2.11 1.15 24.59; -2.11 3.86 24.59; -2.12 2.51 22.69; -4.05 3.84 22.69; -0.21 6.58 22.67; -0.21 5.24 20.79; -2.13 1.16 20.75; -2.14 3.89 20.78; -2.11 2.55 18.90; -4.24 3.70 18.90; -0.36 6.52 18.78; 0.02 5.09 17.13; -2.02 1.19 17.18; -2.09 4.16 17.38; -3.23 6.04 6.17; -4.93 4.83 6.00; -4.94 4.83 8.15; -3.23 6.04 8.14; -3.25 6.06 10.24; -4.94 4.84 10.26; -4.93 4.89 12.39; -3.22 6.06 12.34; -3.16 6.13 14.39; -4.85 4.84 14.54; -6.21 6.64 6.17; -7.92 5.44 6.00; -7.92 5.44 8.15; -6.21 6.64 8.14; -6.22 6.64 10.26; -7.92 5.43 10.28; -7.92 5.43 12.44; -6.21 6.64 12.40; -6.17 6.64 14.45; -7.92 5.42 14.58; -9.20 7.24 6.17; -10.90 6.04 6.00; -10.91 6.04 8.15; -9.20 7.24 8.14; -9.19 7.22 10.26; -10.90 6.03 10.26; -10.90 6.01 12.38; -9.20 7.21 12.39; -9.27 7.26 14.44; -11.00 6.01 14.55; -0.67 2.42 6.17; -2.38 1.22 6.00; -2.38 1.22 8.15; -0.67 2.42 8.14; -0.66 2.40 10.23; -2.38 1.21 10.22; -2.36 1.22 12.28; -0.68 2.41 12.32; -0.72 2.43 14.29; -2.41 1.21 14.40; -3.66 3.02 6.17; -1.52 7.25 6.00; -1.53 7.25 8.15; -3.66 3.02 8.14; -3.66 3.04 10.23; -1.53 7.26 10.23; -1.56 7.31 12.30; -3.66 3.04 12.31; -3.60 3.00 14.27; -1.44 7.26 14.40; -6.64 3.63 6.17; -4.51 7.85 6.00; -4.51 7.85 8.15; -6.64 3.63 8.14; -6.65 3.65 10.25; -4.51 7.86 10.26; -4.51 7.86 12.38; -6.64 3.66 12.38; -6.56 3.59 14.42; -4.48 7.86 14.48; -5.79 9.66 6.17; -7.49 8.45 6.00; -7.49 8.45 8.15; -5.79 9.66 8.14; -5.79 9.66 10.26; -7.49 8.44 10.27; -7.48 8.40 12.39; -5.79 9.64 12.39; -5.81 9.58 14.44; -7.55 8.44 14.50; 2.74 4.83 6.17; 1.03 3.63 6.00; 1.03 3.63 8.15; 2.74 4.83 8.14; 2.75 4.81 10.24; 1.04 3.62 10.24; 1.04 3.55 12.32; 2.73 4.81 12.32; 2.65 4.81 14.28; 0.97 3.64 14.47; -0.24 5.44 6.17; -1.95 4.23 6.00; -1.95 4.23 8.15; -0.25 5.44 8.14; -0.25 5.43 10.21; -1.95 4.23 10.22; -1.97 4.25 12.29; -0.25 5.44 12.26; -0.27 5.46 14.17; -1.92 4.24 14.43"}, "run_times": ["structure search with the learned potential PET-MAD and D3 (222 atoms): 465 s on 16 vCPUs (AMD EPYC).", "r²SCAN+rVV10 relaxation of the stack in our DFT code (222 atoms): 534 s on 32 vCPUs (AMD EPYC).", "r²SCAN+rVV10 gating of the stack with frozen ions in our DFT code (222 atoms): 647 s on 32 vCPUs (AMD EPYC).", "r²SCAN+rVV10 gating of the stack with relaxed ions in our DFT code (222 atoms): 2,278 s on 60 vCPUs (AMD EPYC).", "r²SCAN+rVV10 dielectric response of the bulk crystal in our DFT code (3 atoms): 15 s on 16 vCPUs (AMD EPYC)."]}